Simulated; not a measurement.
{"formula": "Ca2Au5Ge3", "space_group": "Ibam", "property": "plasma frequency and Fermi velocity", "method": {"name": "r²SCAN", "program": "The DFT code and BoltzTraP2 26.3.1", "known_error": "In our tests on 28 metals, its plasma frequencies missed the measured ones by 13% in the median and were mostly too high, most of all in the magnets Fe and FeSn, at 1.7 and 2.6 times the measured."}, "notes": ["BoltzTraP2 interpolated the bands from 4508 irreducible k-points. The sums over the Fermi surface are at 300 K, without spin–orbit coupling. The plasma frequency is Drude's, unscreened. All electrons are taken to have one mean free path λ, which isn't calculated. Correlations that make electrons heavier are left out."], "structure": {"cell": {"a": 11.018, "b": 12.196, "c": 6.146}, "sites": [["Ca", "8j", 0.2366, 0.1316, 0], ["Au", "4a", 0, 0, 0.25], ["Au", "8g", 0, 0.2556, 0.25], ["Au", "8j", 0.1519, 0.3945, 0], ["Ge", "4b", 0.5, 0, 0.25], ["Ge", "8j", 0.1266, 0.8696, 0]], "relaxed_in": "r²SCAN", "starting_structure": "a calculated one from the Alexandria database"}, "values": {"plasma_frequency_eV": 3.53, "rms_fermi_velocity_1e5_m_per_s": 5.37, "resistivity_times_mean_free_path_1e-16_ohm_m2": 22.5, "lowest_plasma_frequency_eV": 3.05, "highest_plasma_frequency_eV": 3.88, "resistivity_times_mean_free_path_along_best_axis_1e-16_ohm_m2": 18.7, "resistivity_times_mean_free_path_along_worst_axis_1e-16_ohm_m2": 29.8}, "ground_state": {"method": "r²SCAN", "program": "dft", "energy_above_hull_meV_per_atom": 42, "magnetic_order": "none"}, "notes_on_the_results": {"notes": ["The plasma frequency is 3.88 eV along c, 3.59 along a and 3.05 along b, with a root mean square of 3.53. On their own k-mesh, these sums have 0.34 states per eV and atom at the Fermi level.", "The resistivity times λ is 18.7 × 10⁻¹⁶ Ω m² along c, 21.5 along a and 29.8 along b, with a harmonic mean of 22.5."]}, "run_times": {"this_property": ["r²SCAN single point with band energies, 18 runs (20 atoms, 144 k-points): from 29 s (bands at 98 k-points) to 5.9 min (bands at 751 k-points) on 16 vCPUs, summing to 54 min.", "BoltzTraP2, band interpolation and Boltzmann transport, 5 runs (20 atoms, 9 bands): from 4 s (38 irreducible k-points) to 15 s (1,619 irreducible k-points) on 4 vCPUs (AMD EPYC), summing to 32 s.", "BoltzTraP2, band interpolation and Boltzmann transport (20 atoms, 9 bands, 4,508 irreducible k-points): 64 s on 32 vCPUs (Intel Xeon).", "Together these used 15 vCPU-hours."]}}